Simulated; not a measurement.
{"formula": "K2NbO3F", "space_group": "I4mm", "property": "orbital make-up of the electronic states", "method": {"name": "r²SCAN, with Löwdin's projections of the states", "program": "our DFT code", "known_error": "In our tests on 61 crystals, our DFT code and VASP agreed within 0.05 eV on a centre and 1 point on a share nine times in ten, but another choice of orbitals often changes a share by 10 to 60% of itself, and typically moves a centre by 0.1 eV, or by 0.3 for an early metal's d and 0.7 for a metal's p."}, "notes": ["Our DFT code projects the states on free atoms' orbitals, made orthogonal by Löwdin's method, and our own script averages over energy, so counts and shares are approximate.", "A shell's centre is the mean energy of the middle 80% of its filled states, over all its element's atoms, and its marks are the means around their 10% and 90% points. Its count includes its share of the bonds, so a formally empty shell has one too.", "What a shell has below the lowest energy that is counted, as in the 2s bands of N, O and F, is left out, so its count can be short.", "Energies are from the valence-band top, and states are counted down to −12 eV, or −17 for K 3p. A shell may have gaps between its marks, so its centre is a mean and needn't be a level. Weight in a distant band can pull a mark far out, and the centre too.", "The shares of the highest filled and the lowest empty state are means over any states that are degenerate with them. Those within 0.3 eV can differ, since a flatter band nearby can outweigh that state.", "The rest of the states lies in shells that aren't named, such as most elements' outer s, or in no orbital, as between the atoms. Most metals' empty p shells aren't projected on, so their neighbours' counts and shares take in part of that weight.", "The remaining notes are on the crystal's structure and ground state.", "The gap in r²SCAN is typically 20 to 30% too narrow, by our tests."], "values": {"filled_shells": {"K 3p": {"electrons_per_atom": 6.0, "centre_eV": -11.93, "lower_mark_eV": -12.1, "upper_mark_eV": -11.8}, "Nb 4d": {"electrons_per_atom": 2.5, "centre_eV": -3.65, "lower_mark_eV": -5.0, "upper_mark_eV": -2.3}, "O 2p": {"electrons_per_atom": 4.9, "centre_eV": -2.22, "lower_mark_eV": -4.3, "upper_mark_eV": -0.9}, "F 2p": {"electrons_per_atom": 5.7, "centre_eV": -3.33, "lower_mark_eV": -4.3, "upper_mark_eV": -2.3}}, "shares_within_0.3_eV_of_the_valence_band_top_percent": {"O 2p": 99, "the rest": 1}, "shares_within_0.3_eV_of_the_conduction_band_bottom_percent": {"Nb 4d": 95, "O 2p": 4, "the rest": 1}, "shares_of_the_highest_filled_state_percent": {"O 2p": 99, "the rest": 1}, "shares_of_the_lowest_empty_state_percent": {"Nb 4d": 100}}, "structure": {"cell": {"a": 3.957, "c": 13.704}, "sites": [["K", "2a", 0, 0, 0], ["K", "2a", 0, 0, 0.3065], ["Nb", "2a", 0, 0, 0.6454], ["O", "2a", 0, 0, 0.5128], ["O", "4b", 0, 0.5, 0.1621], ["F", "2a", 0, 0, 0.81]], "relaxed_in": "r²SCAN", "starting_structure": "a calculated one from the Materials Project"}, "ground_state": {"method": "r²SCAN", "program": "our DFT code", "energy_above_hull_meV_per_atom": 0, "magnetic_order": "none"}, "notes_on_the_results": {"notes": ["The highest energy at which K 3p holds most of the states is −11.67 eV, and the next band begins 6.20 eV above that."]}, "run_times": {"this_property": ["Our DFT code, r²SCAN single point with density of states (7 atoms, 7×7×7 k-mesh, 15×15×15 k-mesh for the density of states): 9 s on 16 vCPUs (AMD EPYC)."]}}